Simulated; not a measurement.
{"formula": "Sr2IrPt3Si4", "space_group": "P-4m2", "property": "optical response and colour of a metal", "method": {"name": "r²SCAN", "program": "dft", "known_error": "In our tests on 21 metals, its reflectance near 633 nm missed the measured one by 4 percentage points in the median, but by 19 to 28 in copper, TiN and AuAl₂, and in an earlier test by 38 in VN."}, "notes": ["The spectrum is that of independent particles, without local fields or spin–orbit coupling. The free electrons' damping isn't calculated, but taken as 0.1 eV. The transitions between bands are smeared by 0.1 eV, and their lifetimes, which would smooth peaks and dips, are left out.", "A reflectance is a flat surface's at normal incidence, and the colour is that of its mirror reflection in daylight. They and ε are means over polarisations. The film is free-standing and has that mean ε, and the sunlight is AM1.5G. The sphere is far smaller than the wavelength, and a value for a range is a mean over photon energy.", "The lowest plasmon is taken as the first energy at which ε₁ rises through zero with an ε₂ under 2, or under 5 if that zero is sharp. The strongest peak of energy loss can lie far higher. Over 8 eV ε₁ often grazes zero, so the plasmon can be many eV wide, and another zero could have counted. Its energy hasn't been tested against measurement."], "structure": {"cell": {"a": 4.184, "c": 10.26}, "sites": [["Sr", "2g", 0, 0.5, 0.2554], ["Ir", "1a", 0, 0, 0], ["Pt", "1b", 0.5, 0.5, 0], ["Pt", "2g", 0, 0.5, 0.6244], ["Si", "1c", 0.5, 0.5, 0.5], ["Si", "1d", 0, 0, 0.5], ["Si", "2g", 0, 0.5, 0.8709]], "relaxed_in": "r²SCAN", "starting_structure": "a calculated one from the Alexandria database"}, "values": {"unscreened_plasma_energy_of_free_electrons_eV": 4.17, "least_unscreened_plasma_energy_over_polarisations_eV": 1.51, "polarisation_of_plasmon_and_onset": "across c", "lowest_plasmon_eV": 16.81, "interband_onset_eV": null, "reflectance_percent": {"450 nm": 48, "550 nm": 57, "633 nm": 60, "650 nm": 59}, "permittivity_at_633_nm": {"ε1": -6.0, "ε2": 16}, "interband_ε2": {"0.5 eV": 41, "0.75 eV": 54, "1 eV": 35, "1.25 eV": 36, "1.5 eV": 25, "2 eV": 15, "3 eV": 7.5, "5 eV": 6.1}, "plasmonic_quality_−ε1/ε2_at_633_nm": 0.37, "colour_CIELAB": {"L*": 80, "a*": 1, "b*": 9, "C*": 9}, "sunlight_absorbed_by_an_opaque_piece_percent": 40, "daylight_through_a_10_nm_film_percent": 34, "width_of_hyperbolic_range_eV": 0.28, "absorption_of_a_small_sphere_in_water_um2_per_um3": {"400 to 700 nm": 25, "700 to 1350 nm": 5.2}, "mean_interband_ε2_from_800_to_2500_nm": 39}, "ground_state": {"method": "r²SCAN", "program": "dft", "energy_above_hull_meV_per_atom": 30, "magnetic_order": "none"}, "notes_on_the_results": {"notes": ["The free electrons' plasma energy is 4.17 eV (5.0 across c and 1.5 along c). The plasmon is given for light polarised across c, where the crystal conducts best. That polarisation's ε₁ first rises through zero at 3.88 eV, but with an ε₂ of 5.8 that is too damped to count as a plasmon. The lowest zero that is sharp, or has little loss, is the plasmon at 16.81 eV.", "Up to 8 eV, the mean ε₂ of the transitions between bands has a local peak of 55 at 0.7 eV. For light polarised across c, the ε₂ of the transitions between bands is already over 1 at 0.3 eV, the lowest energy that is looked at, so no onset is given. A clear window, in which it stays under 1 just above the plasmon, is looked for only where the plasmon lies under 5 eV.", "At 633 nm, by axis, ε is −3.2 + 18i across c and −12 + 13i along c. Depending on the polarisation, it reflects 55% across c and 68% along c, a contrast of 13 points.", "The absorption of a small sphere of it in water has no strong, clear peak between 0.5 and 5 eV, but rises to 51 μm² per μm³ by 5 eV. The sphere's plasmon needs ε₁ near −3.5 and a small ε₂.", "From 0.3 eV, the lowest energy that is looked at, to 0.58 eV the crystal is hyperbolic: ε₁ is negative for one polarisation and positive for another, and in both larger in size than ε₂. The loss matters least at 0.30 eV, where ε is −204 + 110i across c and 71 + 31i along c. Its upper end is set by the positive ε₁, and just beyond it ε is 79 + 83i along c."]}, "run_times": {"this_property": ["r²SCAN single point with independent-particle optics (10 atoms, 384 k-points, 192-point k-mesh for the optics, 140 bands, k·p interpolation between the k-points): 88 s on 4 vCPUs (AMD EPYC)."]}}